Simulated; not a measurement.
{"formula": "PdCuAu4", "space_group": "C2/m", "property": "Bader charges", "method": {"name": "r²SCAN, with Bader's analysis of the density", "program": "our DFT code", "known_error": "In our tests on over 100 crystals, our DFT code's and VASP's mean charges of an element differed by 0.01 e in the median, and by about 0.3 e at most, in perchlorates, where our DFT code's match a calculation with all the electrons."}, "notes": ["A Bader charge is not an oxidation state: in a salt it's usually smaller, and in an alloy it also counts how the atoms share the space.", "Our own script averages the atoms' charges, and gives any maximum of the density on a bond between two like atoms of a non-metal or metalloid to those atoms.", "Electrons between the atoms, as in an electride, count as an atom's unless the density has a maximum there.", "The values leave out spin–orbit coupling."], "values": {"mean_charges_e": {"Pd": 0.02, "Cu": 0.4, "Au": -0.11}, "mean_basin_volumes_Å3": {"Pd": 15.7, "Cu": 11.7, "Au": 17.6}}, "structure": {"cell": {"a": 7.436, "b": 4.761, "c": 5.593, "beta": 98.81}, "sites": [["Pd", "2a", 0, 0, 0], ["Cu", "2c", 0, 0, 0.5], ["Au", "4i", 0.3291, 0, 0.836], ["Au", "4i", 0.3318, 0, 0.3424]], "relaxed_in": "r²SCAN", "starting_structure": "a calculated one from the Alexandria database"}, "ground_state": {"method": "r²SCAN", "program": "our DFT code", "energy_above_hull_meV_per_atom": 43, "magnetic_order": "none"}, "run_times": {"this_property": ["Our DFT code, r²SCAN single point with Bader charges (6 atoms, 972 k-points): 48 s on 4 vCPUs (AMD EPYC)."]}}